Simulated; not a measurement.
{"formula": "AgCuGeSe3", "space_group": "Cc", "property": "dielectric response", "method": {"name": "r²SCAN perturbation theory, at 0 K", "program": "dft", "known_error": "In our tests against measurements, in r²SCAN, electronic permittivities were typically 5% off (81 crystals)."}, "notes": ["The remaining notes are on the crystal's structure and ground state.", "r²SCAN puts Cu's and Ag's filled d levels too high, so such a compound's gap is typically 0.6 to 1.1 eV too narrow, and can close."], "caution": "Some of these results are doubtful; see the notes after them.", "values": {"static_permittivity": null, "electronic_permittivity": null, "ionic_permittivity": null, "refractive_index": null, "principal_refractive_indices": null, "birefringence": null, "reflectance_below_the_gap": null, "electronic_polarisability_Å3_per_formula_unit": null, "static_permittivity_tensor": null, "electronic_permittivity_tensor": null, "born_charges_e": null, "infrared_active_frequencies_cm-1": null, "permittivity_that_each_adds": null, "other_optical_frequencies_cm-1": null, "highest_polar_longitudinal_frequency_cm-1": null}, "structure": {"cell": {"a": 7.029, "b": 12.172, "c": 7.079, "beta": 111.36}, "sites": [["Ag", "4a", 0, 0.2505, 0], ["Cu", "4a", -0.0023, 0.0849, 0.4864], ["Ge", "4a", 0.0222, 0.417, 0.5151], ["Se", "4a", 0.3703, 0.0724, 0.6349], ["Se", "4a", 0.3823, 0.4305, 0.6252], ["Se", "4a", 0.4028, 0.2474, 0.103]], "relaxed_in": "r²SCAN", "starting_structure": "a calculated one from the Materials Project"}, "ground_state": {"method": "r²SCAN", "program": "dft", "energy_above_hull_meV_per_atom": 20, "magnetic_order": "none"}, "notes_on_the_results": {"notes": ["The k-mesh may be coarse for the vibrations. It wasn't refined further, since a small error in their forces would change the static permittivity by under 4%.", "The numbers that follow are only as calculated, and are too unsure to count as results. In r²SCAN the gap is only 0.09 eV, under our limit of 0.1 eV, below which the response to a field may not be converged.", "Electronic permittivity ε∞, with the ions held: 17.51 along b, and from 15.47 to 20.18 in the plane of a and c, with a mean of 17.72. Well below the gap and above the vibrations, the mean gives a refractive index of 4.210, and the birefringence is 0.558. The least direct gap is only 0.15 eV in r²SCAN, whose gaps are usually too narrow, so the electronic permittivity and the figures that grow with it may be too large. In our tests r²SCAN's ε∞ was 7% above measurement in GaAs, but 29% in Cu₂O, whose band edge has d states.", "Born charges in e, as means over directions: Ag +1.25, Cu +1.02, Ge +2.87 (principal values +2.47, +2.88 and +3.26), Se1 −1.97 (principal values −3.69, −1.38 and −0.83), Se2 −1.65 (principal values −2.50, −1.42 and −1.02), Se3 −1.52 (principal values −2.13, −1.34 and −1.09).", "Static permittivity, with the ions free and the cell held: 20.2 along b, and from 18.1 to 24.1 in the plane of a and c, with a mean of 20.8. Of the 3.07 that the ions add to the mean permittivity, 0.59 comes from the vibration at 190 cm⁻¹ (kinetic energy 50% Se, 32% Cu and 17% Ge) and 0.33 from that at 197 cm⁻¹ (61% Se, 28% Ge and 11% Cu). The lowest vibration that adds 0.1 or more is at 38 cm⁻¹ (54% Ag and 33% Se), and adds 0.11. The polar vibrations' mean frequency, weighted by what each adds and taken over inverse squares, is 112 cm⁻¹. That leaves out those under 38 cm⁻¹, which together add only 0.07.", "Optical vibrations at Γ, without the longitudinal shift, run from 32 to 280 cm⁻¹, and number 33. The lowest optical vibration's kinetic energy is 49% Ag, 31% Se and 15% Cu, and the highest one's 61% Ge and 39% Se. With the field that a long polar wave brings, the highest frequency in any direction is 285 cm⁻¹."]}, "run_times": {"this_property": ["r²SCAN DFPT Γ-point phonons, permittivity and Born charges with their ground state (12 atoms, 135 k-points, further k-points of its own for the field's response): 3.7 min on 16 vCPUs (AMD EPYC)."]}}